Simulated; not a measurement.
{"formula": "NaSrInBr4", "space_group": "Imma", "property": "refractive index and optical absorption", "method": {"name": "r²SCAN+rVV10 by independent particles, moved to HSE06's gap, without excitons, local fields, phonons or spin–orbit coupling", "program": "dft", "known_error": "In our tests on 54 crystals with direct gaps over 1.2 eV, it missed the refractive index measured below the gap by 3% on average, while Abbe numbers were about a quarter too high, and absorption near the edge was often only half the measured."}, "notes": ["The onsets share the error of HSE06's gap. In our tests on 31 oxides and halides of Zn, Cd, Ga, In, Ge, Sn or Sb, HSE06's gap was nearly always narrower than the measured one, by 0.55 eV on average.", "Coordinates of k are in the reciprocal axes of the conventional cell.", "The remaining notes are on the crystal's structure and ground state.", "The gap of a halide in r²SCAN+rVV10 is typically 25 to 35% too narrow, by our tests."], "caution": "The crystal's structure or ground state is in some doubt; see the notes after the results.", "structure": {"cell": {"a": 8.52, "b": 10.059, "c": 11.285}, "sites": [["Na", "4c", 0.25, 0.25, 0.25], ["Sr", "4a", 0, 0, 0], ["In", "4e", 0, 0.25, 0.6923], ["Br", "8h", 0, 0.056, 0.2617], ["Br", "8i", 0.2202, 0.25, -0.0155]], "relaxed_in": "r²SCAN+rVV10", "starting_structure": "a calculated one from the Alexandria database"}, "values": {"refractive_index_at_long_wavelengths": 1.87, "electronic_permittivity": 3.5, "refractive_index_at_589_nm": 1.94, "refractive_index_at_589_nm_by_polarisation": {"along a": 1.93, "along b": 1.97, "along c": 1.93}, "birefringence_at_long_wavelengths": 0.046, "birefringence_at_589_nm": 0.042, "abbe_number": 16, "onset_of_direct_absorption_at_1_per_μm_eV": 3.82, "onset_above_band_gap_eV": 0.29, "onset_of_direct_absorption_at_10_per_μm_eV": 3.87, "direct_absorption_at_589_nm_per_μm": 0, "efficiency_of_an_ideal_solar_cell_0.5_μm_thick_by_direct_absorption_percent": 0.2}, "ground_state": {"method": "r²SCAN+rVV10", "program": "dft", "energy_above_hull_meV_per_atom": 90, "magnetic_order": "none"}, "notes_on_the_results": {"notes": ["Every transition is moved up by 0.50 eV, which makes the least direct gap 3.82 eV, as in HSE06. The band gap in HSE06 is 3.53 eV, and without phonons nothing is absorbed between the two.", "The transition across r²SCAN+rVV10's least direct gap, at a point near k = (0.17, 0.48, 0.51), is weak: its Kane energy 2|p|²/m is 0.72 eV, as a mean over polarisations (2.2 along a, 0.00 along b and 0.00 along c). The first transition at that point whose mean Kane energy is 1 eV or more lies 0.36 eV higher. But absorption is strong just above that gap, so the transition across the least direct gap doesn't describe the edge.", "The polarisations' onsets lie close together: their spread, from where one reaches 1 per μm to where all do, is 0.06 eV.", "Up to 11 eV, the mean ε₂, smoothed by 0.1 eV, has 5 peaks, of which the lowest in energy and the most prominent are 2.4 at 4.4 eV, 2.8 at 4.9 eV, 4.2 at 6.2 eV and 4.1 at 9.3 eV.", "The remaining notes are on the crystal's structure and ground state.", "The crystal's relaxation moved far from the starting structure."]}, "run_times": {"this_property": ["HSE06 single point with band energies (14 atoms, 16 k-points, bands at 5 k-points): 21 s on 16 vCPUs (Intel Xeon).", "r²SCAN+rVV10 single point with independent-particle optics (14 atoms, 45 k-points, 153 bands, k·p interpolation between the k-points): 94 s on 4 vCPUs (Intel Xeon).", "r²SCAN+rVV10 single point with independent-particle optics (14 atoms, 45 k-points, 1 k-point for the optics, 44 empty bands): 51 s on 4 vCPUs (Intel Xeon).", "Together these used 15 vCPU-minutes."]}}